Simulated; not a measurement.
{"formula": "Ca4La", "space_group": "R-3m", "property": "magnetic ground state among collinear orders", "method": {"name": "r²SCAN", "program": "dft", "known_error": "On metals with no moment on V to Ni or in an f shell in our tests, it told rightly whether a magnet has a net moment or is an antiferromagnet in 4 of 7, gave moments to 7 of 18 that have no magnetic order, and made weak magnets' moments several times too large. Its competing phases and elements may have used any of our builds. Put on one zero, their energies agreed within 0.13 meV per atom in nine of ten, but about one magnetic run in fifty ended in another state."}, "notes": ["The moments are spins alone, and a site's is that within a sphere whose radius is about 0.4 of its atom's shortest bond.", "r²SCAN can give a metal moments that are too large, or that the real one lacks, and can choose the wrong order."], "caution": "Some of these results are doubtful; see the notes after them.", "structure": {"cell": {"a": 3.867, "c": 48.888}, "sites": [["Ca", "6c", 0, 0, 0.2], ["Ca", "6c", 0, 0, 0.3997], ["La", "3a", 0, 0, 0]], "relaxed_in": "r²SCAN", "starting_structure": "a calculated one from the Alexandria database"}, "values": {"magnetic_order": "antiferromagnetic", "kind_of_order_is_decided_in_this_method": true, "net_moment_μB_per_formula_unit": 0.0, "site_moments_μB": {"La": [0.27, -0.27]}}, "ground_state": {"method": "r²SCAN", "program": "dft", "energy_above_hull_meV_per_atom": 20}, "notes_on_the_results": {"notes": ["By their coarse meshes of k-points, the list's energies can be several meV off.", "Spins are parallel out to 15.47 Å, and opposed in all of the La–La pairs at 16.45 Å and in none at 16.86 Å. The spins form alternating (001) layers, 16.3 Å apart.", "This is the lowest state found from five collinear starts. The list's distances and energies, per La, are from rougher runs with fewer k-points, on the structure relaxed from parallel spins. With the two compared states relaxed and with the full k-points, this state lies 44 meV per La below parallel spins."]}}